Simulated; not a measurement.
{"series": "dissociative adsorption, as the reaction changes (crystal: Si; face: (001)-2×1; cover of the other sites: none; top layers: with its top two layers of Ge; at the two atoms of one dimer (bare Ge and bare Ge))", "what_changes": "the reaction", "about": "These values are gathered from the members' own records, and the series may have further members that aren't given here. A pair of members is compared in the methods that have both. The methods disagree on it if two put it in opposite orders, each by more than any stated margin, and it's otherwise too close to tell if one is within that margin. Signs are counted likewise. A percentage is null where the mean size is within the margin. Agreement between methods doesn't show that they're right.", "quantities": [{"quantity": "the barrier from the lowest earlier minimum on the surface to the saddle, in eV", "methods_and_checks": ["Plane-wave PAW DFT on slabs in the DFT code, with no zero-point terms. A learned potential proposed the structures, r²SCAN+rVV10 converged them, and any other method is a single point on those. This sort of step missed our check against measurements. Against 3 measured activation energies of hydrides' and HCl's sticking on Si(001) and Ge(001), with zero-point terms added and the lowest of our mechanisms for each, r²SCAN+rVV10 was off by 0.33 eV on average (98% of their mean size), and too low in each. On the same structures the error was 0.26 eV (77%) in HSE06-D3(BJ), 0.21 eV (62%) in rev-vdW-DF2, 0.19 eV (57%) in RPBE. An apparent activation energy of sticking is only a rough measure of the saddle's energy from the gas. RPBE has no dispersion term, so can put a state that dispersion binds, as it does a large adsorbed molecule, far too high. The methods' agreement is therefore also counted without it."], "members": [{"member": "AsH₃(g) → AsH₂* + H*", "r²SCAN+rVV10": 0.79, "HSE06-D3(BJ)": 0.91, "rev-vdW-DF2": 0.81, "RPBE": 0.79}, {"member": "BH₃(g) → BH₂* + H*", "note": "In its lowest product a fragment is also bonded to a further atom of the surface, and other members may have missed such a form.", "r²SCAN+rVV10": 0.13, "HSE06-D3(BJ)": 0.13, "rev-vdW-DF2": 0.18, "RPBE": 0.2}, {"member": "GeH₄(g) → GeH₃* + H*", "r²SCAN+rVV10": 0.75, "HSE06-D3(BJ)": 0.86, "rev-vdW-DF2": 0.84, "RPBE": 0.78}, {"member": "PH₃(g) → PH₂* + H*", "r²SCAN+rVV10": 0.96, "HSE06-D3(BJ)": 1.09, "rev-vdW-DF2": 0.98, "RPBE": 0.95}, {"member": "SiH₂Cl₂(g) → SiHCl₂* + H*", "r²SCAN+rVV10": 0.61, "HSE06-D3(BJ)": 0.68, "rev-vdW-DF2": 0.73, "RPBE": 0.69}, {"member": "SiH₃CH₃(g) → SiH₂CH₃* + H*", "note": "Its own record lists a doubt.", "r²SCAN+rVV10": 0.64, "HSE06-D3(BJ)": 0.7, "rev-vdW-DF2": 0.76, "RPBE": 0.79}, {"member": "SiH₄(g) → SiH₃* + H*", "r²SCAN+rVV10": 0.68, "HSE06-D3(BJ)": 0.8, "rev-vdW-DF2": 0.83, "RPBE": 0.69}, {"member": "Si₂H₆(g) → Si₂H₅* + H*", "r²SCAN+rVV10": 0.54, "HSE06-D3(BJ)": 0.59, "rev-vdW-DF2": 0.63, "RPBE": 0.62}], "agreement": {"margin": 0.03, "all methods but RPBE": {"on_each_member's_sign": {"agree": 8, "disagree": 0}, "on_each_pair's_order": {"agree": 24, "disagree": 0, "too_close_to_tell": 4}}, "all methods": {"on_each_member's_sign": {"agree": 8, "disagree": 0}, "on_each_pair's_order": {"agree": 20, "disagree": 1, "too_close_to_tell": 7}}, "HSE06-D3(BJ) against r²SCAN+rVV10": {"on_each_member's_sign": {"agree": 8, "disagree": 0}, "on_each_pair's_order": {"agree": 27, "disagree": 0, "too_close_to_tell": 1}, "mean_difference": 0.0825, "mean_absolute_difference_as_percent_of_the_mean_size": 12.9, "mean_absolute_difference_in_changes_between_members_as_percent_of_their_mean_size": 19.7}, "rev-vdW-DF2 against r²SCAN+rVV10": {"on_each_member's_sign": {"agree": 8, "disagree": 0}, "on_each_pair's_order": {"agree": 24, "disagree": 0, "too_close_to_tell": 4}, "mean_difference": 0.0825, "mean_absolute_difference_as_percent_of_the_mean_size": 12.9, "mean_absolute_difference_in_changes_between_members_as_percent_of_their_mean_size": 21.5}, "RPBE against r²SCAN+rVV10": {"on_each_member's_sign": {"agree": 8, "disagree": 0}, "on_each_pair's_order": {"agree": 22, "disagree": 1, "too_close_to_tell": 5}, "mean_difference": 0.0512, "mean_absolute_difference_as_percent_of_the_mean_size": 8.4, "mean_absolute_difference_in_changes_between_members_as_percent_of_their_mean_size": 23.5}}}, {"quantity": "the largest rise on the whole way from the reactants to the products, any desorption included, in eV", "methods_and_checks": ["Plane-wave PAW DFT on slabs in the DFT code, with no zero-point terms. A learned potential proposed the structures, r²SCAN+rVV10 converged them, and any other method is a single point on those. This sort of step missed our check against measurements. Against 3 measured activation energies of hydrides' and HCl's sticking on Si(001) and Ge(001), with zero-point terms added and the lowest of our mechanisms for each, r²SCAN+rVV10 was off by 0.33 eV on average (98% of their mean size), and too low in each. On the same structures the error was 0.26 eV (77%) in HSE06-D3(BJ), 0.21 eV (62%) in rev-vdW-DF2, 0.19 eV (57%) in RPBE. An apparent activation energy of sticking is only a rough measure of the saddle's energy from the gas. RPBE has no dispersion term, so can put a state that dispersion binds, as it does a large adsorbed molecule, far too high. The methods' agreement is therefore also counted without it."], "members": [{"member": "AsH₃(g) → AsH₂* + H*", "r²SCAN+rVV10": 0.79, "HSE06-D3(BJ)": 0.91, "rev-vdW-DF2": 0.81, "RPBE": 0.79}, {"member": "BH₃(g) → BH₂* + H*", "note": "In its lowest product a fragment is also bonded to a further atom of the surface, and other members may have missed such a form.", "r²SCAN+rVV10": 0.13, "HSE06-D3(BJ)": 0.13, "rev-vdW-DF2": 0.18, "RPBE": 0.2}, {"member": "GeH₄(g) → GeH₃* + H*", "r²SCAN+rVV10": 0.75, "HSE06-D3(BJ)": 0.86, "rev-vdW-DF2": 0.84, "RPBE": 0.85}, {"member": "PH₃(g) → PH₂* + H*", "r²SCAN+rVV10": 0.96, "HSE06-D3(BJ)": 1.09, "rev-vdW-DF2": 0.98, "RPBE": 0.95}, {"member": "SiH₂Cl₂(g) → SiHCl₂* + H*", "r²SCAN+rVV10": 0.61, "HSE06-D3(BJ)": 0.68, "rev-vdW-DF2": 0.73, "RPBE": 0.87}, {"member": "SiH₃CH₃(g) → SiH₂CH₃* + H*", "note": "Its own record lists a doubt.", "r²SCAN+rVV10": 0.64, "HSE06-D3(BJ)": 0.7, "rev-vdW-DF2": 0.76, "RPBE": 0.88}, {"member": "SiH₄(g) → SiH₃* + H*", "r²SCAN+rVV10": 0.68, "HSE06-D3(BJ)": 0.8, "rev-vdW-DF2": 0.83, "RPBE": 0.86}, {"member": "Si₂H₆(g) → Si₂H₅* + H*", "r²SCAN+rVV10": 0.54, "HSE06-D3(BJ)": 0.59, "rev-vdW-DF2": 0.63, "RPBE": 0.84}], "agreement": {"margin": 0.03, "all methods but RPBE": {"on_each_member's_sign": {"agree": 8, "disagree": 0}, "on_each_pair's_order": {"agree": 24, "disagree": 0, "too_close_to_tell": 4}}, "all methods": {"on_each_member's_sign": {"agree": 8, "disagree": 0}, "on_each_pair's_order": {"agree": 14, "disagree": 5, "too_close_to_tell": 9}}, "HSE06-D3(BJ) against r²SCAN+rVV10": {"on_each_member's_sign": {"agree": 8, "disagree": 0}, "on_each_pair's_order": {"agree": 27, "disagree": 0, "too_close_to_tell": 1}, "mean_difference": 0.0825, "mean_absolute_difference_as_percent_of_the_mean_size": 12.9, "mean_absolute_difference_in_changes_between_members_as_percent_of_their_mean_size": 19.7}, "rev-vdW-DF2 against r²SCAN+rVV10": {"on_each_member's_sign": {"agree": 8, "disagree": 0}, "on_each_pair's_order": {"agree": 24, "disagree": 0, "too_close_to_tell": 4}, "mean_difference": 0.0825, "mean_absolute_difference_as_percent_of_the_mean_size": 12.9, "mean_absolute_difference_in_changes_between_members_as_percent_of_their_mean_size": 21.5}, "RPBE against r²SCAN+rVV10": {"on_each_member's_sign": {"agree": 8, "disagree": 0}, "on_each_pair's_order": {"agree": 14, "disagree": 5, "too_close_to_tell": 9}, "mean_difference": 0.142, "mean_absolute_difference_as_percent_of_the_mean_size": 22.7, "mean_absolute_difference_in_changes_between_members_as_percent_of_their_mean_size": 54.0}}}, {"quantity": "the saddle's energy from the gas, in eV", "methods_and_checks": ["Plane-wave PAW DFT on slabs in the DFT code, with no zero-point terms. A learned potential proposed the structures, r²SCAN+rVV10 converged them, and any other method is a single point on those. This sort of step missed our check against measurements. Against 3 measured activation energies of hydrides' and HCl's sticking on Si(001) and Ge(001), with zero-point terms added and the lowest of our mechanisms for each, r²SCAN+rVV10 was off by 0.33 eV on average (98% of their mean size), and too low in each. On the same structures the error was 0.26 eV (77%) in HSE06-D3(BJ), 0.21 eV (62%) in rev-vdW-DF2, 0.19 eV (57%) in RPBE. An apparent activation energy of sticking is only a rough measure of the saddle's energy from the gas. RPBE has no dispersion term, so can put a state that dispersion binds, as it does a large adsorbed molecule, far too high. The methods' agreement is therefore also counted without it."], "members": [{"member": "AsH₃(g) → AsH₂* + H*", "r²SCAN+rVV10": -0.05, "HSE06-D3(BJ)": -0.1, "rev-vdW-DF2": 0.16, "RPBE": 0.61}, {"member": "BH₃(g) → BH₂* + H*", "note": "In its lowest product a fragment is also bonded to a further atom of the surface, and other members may have missed such a form.", "r²SCAN+rVV10": -1.31, "HSE06-D3(BJ)": -1.27, "rev-vdW-DF2": -0.98, "RPBE": -0.64}, {"member": "GeH₄(g) → GeH₃* + H*", "r²SCAN+rVV10": 0.3, "HSE06-D3(BJ)": 0.29, "rev-vdW-DF2": 0.46, "RPBE": 0.85}, {"member": "PH₃(g) → PH₂* + H*", "r²SCAN+rVV10": -0.11, "HSE06-D3(BJ)": -0.09, "rev-vdW-DF2": 0.13, "RPBE": 0.57}, {"member": "SiH₂Cl₂(g) → SiHCl₂* + H*", "r²SCAN+rVV10": 0.14, "HSE06-D3(BJ)": 0.06, "rev-vdW-DF2": 0.31, "RPBE": 0.87}, {"member": "SiH₃CH₃(g) → SiH₂CH₃* + H*", "note": "Its own record lists a doubt.", "r²SCAN+rVV10": 0.15, "HSE06-D3(BJ)": 0.13, "rev-vdW-DF2": 0.37, "RPBE": 0.88}, {"member": "SiH₄(g) → SiH₃* + H*", "r²SCAN+rVV10": 0.28, "HSE06-D3(BJ)": 0.27, "rev-vdW-DF2": 0.48, "RPBE": 0.86}, {"member": "Si₂H₆(g) → Si₂H₅* + H*", "r²SCAN+rVV10": -0.01, "HSE06-D3(BJ)": -0.15, "rev-vdW-DF2": 0.15, "RPBE": 0.84}], "agreement": {"margin": 0.03, "all methods but RPBE": {"on_each_member's_sign": {"agree": 5, "disagree": 3}, "on_each_pair's_order": {"agree": 23, "disagree": 2, "too_close_to_tell": 3}}, "all methods": {"on_each_member's_sign": {"agree": 5, "disagree": 3}, "on_each_pair's_order": {"agree": 16, "disagree": 2, "too_close_to_tell": 10}}, "HSE06-D3(BJ) against r²SCAN+rVV10": {"on_each_member's_sign": {"agree": 7, "disagree": 0, "too_close_to_tell": 1}, "on_each_pair's_order": {"agree": 23, "disagree": 2, "too_close_to_tell": 3}, "mean_difference": -0.0312, "mean_absolute_difference_as_percent_of_the_mean_size": 15.7, "mean_absolute_difference_in_changes_between_members_as_percent_of_their_mean_size": 13.5}, "rev-vdW-DF2 against r²SCAN+rVV10": {"on_each_member's_sign": {"agree": 5, "disagree": 2, "too_close_to_tell": 1}, "on_each_pair's_order": {"agree": 23, "disagree": 0, "too_close_to_tell": 5}, "mean_difference": 0.211, "mean_absolute_difference_as_percent_of_the_mean_size": 71.9, "mean_absolute_difference_in_changes_between_members_as_percent_of_their_mean_size": 12.5}, "RPBE against r²SCAN+rVV10": {"on_each_member's_sign": {"agree": 5, "disagree": 2, "too_close_to_tell": 1}, "on_each_pair's_order": {"agree": 19, "disagree": 0, "too_close_to_tell": 9}, "mean_difference": 0.681, "mean_absolute_difference_as_percent_of_the_mean_size": 231.9, "mean_absolute_difference_in_changes_between_members_as_percent_of_their_mean_size": 22.0}}}, {"quantity": "the adsorption energy, in eV", "methods_and_checks": ["Plane-wave PAW DFT on slabs in the DFT code, with no zero-point terms. A learned potential proposed the structures, r²SCAN+rVV10 converged them, and any other method is a single point on those. This sort of step missed our check against measurements. Against 3 measured activation energies of hydrides' and HCl's sticking on Si(001) and Ge(001), with zero-point terms added and the lowest of our mechanisms for each, r²SCAN+rVV10 was off by 0.33 eV on average (98% of their mean size), and too low in each. On the same structures the error was 0.26 eV (77%) in HSE06-D3(BJ), 0.21 eV (62%) in rev-vdW-DF2, 0.19 eV (57%) in RPBE. An apparent activation energy of sticking is only a rough measure of the saddle's energy from the gas. RPBE has no dispersion term, so can put a state that dispersion binds, as it does a large adsorbed molecule, far too high. The methods' agreement is therefore also counted without it."], "members": [{"member": "AsH₃(g) → AsH₂* + H*", "r²SCAN+rVV10": -0.85, "HSE06-D3(BJ)": -1.01, "rev-vdW-DF2": -0.64, "RPBE": -0.18}, {"member": "BH₃(g) → BH₂* + H*", "note": "In its lowest product a fragment is also bonded to a further atom of the surface, and other members may have missed such a form.", "r²SCAN+rVV10": -1.43, "HSE06-D3(BJ)": -1.4, "rev-vdW-DF2": -1.17, "RPBE": -0.84}, {"member": "GeH₄(g) → GeH₃* + H*", "r²SCAN+rVV10": -0.45, "HSE06-D3(BJ)": -0.57, "rev-vdW-DF2": -0.38, "RPBE": 0.14}, {"member": "PH₃(g) → PH₂* + H*", "r²SCAN+rVV10": -1.07, "HSE06-D3(BJ)": -1.18, "rev-vdW-DF2": -0.85, "RPBE": -0.38}, {"member": "SiH₂Cl₂(g) → SiHCl₂* + H*", "r²SCAN+rVV10": -0.47, "HSE06-D3(BJ)": -0.61, "rev-vdW-DF2": -0.42, "RPBE": 0.18}, {"member": "SiH₃CH₃(g) → SiH₂CH₃* + H*", "note": "Its own record lists a doubt.", "r²SCAN+rVV10": -0.48, "HSE06-D3(BJ)": -0.58, "rev-vdW-DF2": -0.39, "RPBE": 0.09}, {"member": "SiH₄(g) → SiH₃* + H*", "r²SCAN+rVV10": -0.41, "HSE06-D3(BJ)": -0.53, "rev-vdW-DF2": -0.35, "RPBE": 0.18}, {"member": "Si₂H₆(g) → Si₂H₅* + H*", "r²SCAN+rVV10": -0.56, "HSE06-D3(BJ)": -0.74, "rev-vdW-DF2": -0.47, "RPBE": 0.23}], "agreement": {"margin": 0.03, "all methods but RPBE": {"on_each_member's_sign": {"agree": 8, "disagree": 0}, "on_each_pair's_order": {"agree": 24, "disagree": 0, "too_close_to_tell": 4}}, "all methods": {"on_each_member's_sign": {"agree": 3, "disagree": 5}, "on_each_pair's_order": {"agree": 19, "disagree": 5, "too_close_to_tell": 4}}, "HSE06-D3(BJ) against r²SCAN+rVV10": {"on_each_member's_sign": {"agree": 8, "disagree": 0}, "on_each_pair's_order": {"agree": 25, "disagree": 0, "too_close_to_tell": 3}, "mean_difference": -0.112, "mean_absolute_difference_as_percent_of_the_mean_size": 16.8, "mean_absolute_difference_in_changes_between_members_as_percent_of_their_mean_size": 16.2}, "rev-vdW-DF2 against r²SCAN+rVV10": {"on_each_member's_sign": {"agree": 8, "disagree": 0}, "on_each_pair's_order": {"agree": 24, "disagree": 0, "too_close_to_tell": 4}, "mean_difference": 0.131, "mean_absolute_difference_as_percent_of_the_mean_size": 18.4, "mean_absolute_difference_in_changes_between_members_as_percent_of_their_mean_size": 23.5}, "RPBE against r²SCAN+rVV10": {"on_each_member's_sign": {"agree": 3, "disagree": 5}, "on_each_pair's_order": {"agree": 20, "disagree": 4, "too_close_to_tell": 4}, "mean_difference": 0.642, "mean_absolute_difference_as_percent_of_the_mean_size": 89.9, "mean_absolute_difference_in_changes_between_members_as_percent_of_their_mean_size": 20.4}}}, {"quantity": "the reaction energy, in eV", "methods_and_checks": ["Plane-wave PAW DFT on slabs in the DFT code, with no zero-point terms. A learned potential proposed the structures, r²SCAN+rVV10 converged them, and any other method is a single point on those. This sort of step missed our check against measurements. Against 3 measured activation energies of hydrides' and HCl's sticking on Si(001) and Ge(001), with zero-point terms added and the lowest of our mechanisms for each, r²SCAN+rVV10 was off by 0.33 eV on average (98% of their mean size), and too low in each. On the same structures the error was 0.26 eV (77%) in HSE06-D3(BJ), 0.21 eV (62%) in rev-vdW-DF2, 0.19 eV (57%) in RPBE. An apparent activation energy of sticking is only a rough measure of the saddle's energy from the gas. RPBE has no dispersion term, so can put a state that dispersion binds, as it does a large adsorbed molecule, far too high. The methods' agreement is therefore also counted without it."], "members": [{"member": "AsH₃(g) → AsH₂* + H*", "r²SCAN+rVV10": -1.74, "HSE06-D3(BJ)": -1.83, "rev-vdW-DF2": -1.38, "RPBE": -0.95}, {"member": "BH₃(g) → BH₂* + H*", "note": "In its lowest product a fragment is also bonded to a further atom of the surface, and other members may have missed such a form.", "r²SCAN+rVV10": -1.7, "HSE06-D3(BJ)": -1.65, "rev-vdW-DF2": -1.39, "RPBE": -0.97}, {"member": "GeH₄(g) → GeH₃* + H*", "r²SCAN+rVV10": -1.66, "HSE06-D3(BJ)": -1.74, "rev-vdW-DF2": -1.31, "RPBE": -0.91}, {"member": "PH₃(g) → PH₂* + H*", "r²SCAN+rVV10": -1.55, "HSE06-D3(BJ)": -1.6, "rev-vdW-DF2": -1.19, "RPBE": -0.78}, {"member": "SiH₂Cl₂(g) → SiHCl₂* + H*", "note": "In RPBE another of its products lies lower.", "r²SCAN+rVV10": -1.77, "HSE06-D3(BJ)": -1.92, "rev-vdW-DF2": -1.42, "RPBE": -0.72}, {"member": "SiH₃CH₃(g) → SiH₂CH₃* + H*", "note": "Its own record lists a doubt.", "r²SCAN+rVV10": -1.66, "HSE06-D3(BJ)": -1.75, "rev-vdW-DF2": -1.28, "RPBE": -0.72}, {"member": "SiH₄(g) → SiH₃* + H*", "r²SCAN+rVV10": -1.53, "HSE06-D3(BJ)": -1.6, "rev-vdW-DF2": -1.16, "RPBE": -0.79}, {"member": "Si₂H₆(g) → Si₂H₅* + H*", "r²SCAN+rVV10": -1.78, "HSE06-D3(BJ)": -1.94, "rev-vdW-DF2": -1.38, "RPBE": -0.66}], "agreement": {"margin": 0.03, "all methods but RPBE": {"on_each_member's_sign": {"agree": 8, "disagree": 0}, "on_each_pair's_order": {"agree": 18, "disagree": 2, "too_close_to_tell": 8}}, "all methods": {"on_each_member's_sign": {"agree": 8, "disagree": 0}, "on_each_pair's_order": {"agree": 8, "disagree": 15, "too_close_to_tell": 5}}, "HSE06-D3(BJ) against r²SCAN+rVV10": {"on_each_member's_sign": {"agree": 8, "disagree": 0}, "on_each_pair's_order": {"agree": 22, "disagree": 2, "too_close_to_tell": 4}, "mean_difference": -0.08, "mean_absolute_difference_as_percent_of_the_mean_size": 5.5, "mean_absolute_difference_in_changes_between_members_as_percent_of_their_mean_size": 65.2}, "rev-vdW-DF2 against r²SCAN+rVV10": {"on_each_member's_sign": {"agree": 8, "disagree": 0}, "on_each_pair's_order": {"agree": 20, "disagree": 0, "too_close_to_tell": 8}, "mean_difference": 0.36, "mean_absolute_difference_as_percent_of_the_mean_size": 21.5, "mean_absolute_difference_in_changes_between_members_as_percent_of_their_mean_size": 26.8}, "RPBE against r²SCAN+rVV10": {"on_each_member's_sign": {"agree": 8, "disagree": 0}, "on_each_pair's_order": {"agree": 10, "disagree": 12, "too_close_to_tell": 6}, "mean_difference": 0.861, "mean_absolute_difference_as_percent_of_the_mean_size": 51.5, "mean_absolute_difference_in_changes_between_members_as_percent_of_their_mean_size": 155.6}}}]}